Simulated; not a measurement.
{"formula": "FeAs4", "space_group": "C222_1", "property": "point defect", "of": {"defect": "Sn on As's site", "site": ["As", "8c", 0.1815, 0.1881, 0.6242]}, "method": {"name": "HSE06 supercell at one k-point, with the atoms held where r²SCAN left them after a search in PBEsol, and corrected for its size", "program": "VASP 6.6.1, with our DFT code for the band gap and the permittivities, and pydefect 0.10.1 for the correction"}, "notes": ["Charges from +1 to −1 were calculated, in a supercell of 60 atoms whose images lie 11.0 Å apart. There, at one mean-value k-point, away from Γ, VASP relaxed nine defect structures with PBEsol, and then, with r²SCAN, the best at each charge that the defect held. A relaxation stops, often at its first step in the second functional, once it is predicted to gain under 4 meV more in the first or 8 meV in the second, and that gain is counted. One that runs out of steps may have up to 50 meV left. The size correction (after Kumagai and Oba) uses a static permittivity of 28 to 33 by axis. Of two sites it is on the one that is lowest at a charge of −1, by 0.08 eV in PBEsol. Its other charges were started only there, and on another site its levels may differ.", "Only the nearest neighbours are listed, so longer bonds may be left out.", "HSE06 may make the gap of a non-magnetic compound of Fe far too wide, as it does pyrite's by over 1 eV, so levels may lie nearer one edge or both than is given.", "The remaining notes are on the crystal's structure and ground state.", "r²SCAN puts the magnetic metals Cr, Fe and Co too low in energy beside many of their compounds, so one that has been made can seem unstable, most of all where that element is among its competing phases."], "caution": "Some of these results are doubtful; see the notes after them.", "structure": {"cell": {"a": 5.389, "b": 10.97, "c": 5.931}, "sites": [["Fe", "4b", 0, 0.1787, 0.25], ["As", "8c", 0.1815, 0.1881, 0.6242], ["As", "8c", 0.2189, 0.4772, 0.7022]], "relaxed_in": "r²SCAN", "starting_structure": "a calculated one from the Alexandria database"}, "values": {"host_band_gap_eV": 1.5}, "ground_state": {"method": "r²SCAN", "program": "our DFT code", "energy_above_hull_meV_per_atom": 30, "magnetic_order": "none"}, "notes_on_the_results": {"notes": ["VASP then ran HSE06 on two of the defect's structures and on the perfect cell, with the atoms held. Those are the states that were stable in r²SCAN or might become so, and the hybrid hasn't tested any other charge. The valence-band top is the perfect cell's highest level, moved by r²SCAN's step from its k-point to the true top, and the gap of 1.5 eV is HSE06's by our DFT code.", "As the Fermi level rises through the gap, the defect's charge goes from 0 to −1. (0/−1) lies 0.98 eV above the valence-band top and 0.51 eV below the conduction-band bottom. No positive state was found to be stable in the gap.", "Counting from the valence-band top, the study from r²SCAN's energies, in the same gap, has (0/−1) shallow, about 0.016 eV from the valence-band top by a hydrogen-like model.", "At a charge of −1, it has 2 Fe at 2.48 to 2.55 Å and 2 As at 2.60 to 2.69 Å, where As had 2 Fe at 2.37 to 2.43 Å and 2 As at 2.46 to 2.59 Å. At a charge of 0, with one unpaired electron and 74% of the atoms' spin on one Fe, it has 2 Fe at 2.50 to 2.57 Å and 2 As at 2.61 to 2.69 Å, where As had 2 Fe at 2.37 to 2.43 Å and 2 As at 2.46 to 2.59 Å.", "At a charge of 0, HSE06 leaves a force of 0.8 eV/Å, net of any in the perfect cell, on an atom, so that state might gain up to some tenths of an eV by relaxing.", "The remaining notes are on the crystal's structure and ground state.", "Another structure of this formula, one built by analogy with a form of FeP₄, in space group C2/c, lies 13 meV per atom below the crystal.", "At its size, the gap in r²SCAN is typically 20 to 40% too narrow, by our tests, and can be under half the real one."], "on_the_method": {"known_error": "Only two deep acceptors' levels were checked, which were 0.06 and 0.13 eV deeper than measured."}}, "run_times": {"this_property": ["Our DFT code, r²SCAN single point (10 atoms, 72 k-points): 19 s on 4 vCPUs (Intel Xeon).", "Our DFT code, HSE06 single point with band energies (10 atoms, 90 k-points, bands at 10 k-points): 3.8 min on 16 vCPUs (Intel Xeon).", "Our DFT code, r²SCAN single point with band energies (10 atoms, 135 k-points, bands at 4 k-points): 19 s on 4 vCPUs (Intel Xeon).", "Our DFT code, r²SCAN DFPT Γ-point phonons, permittivity and Born charges with their ground state (10 atoms, 240 k-points, further k-points of its own for the field's response): 72 s on 16 vCPUs (Intel Xeon).", "pydefect, finite-size charge corrections, 9 runs: 2 to 3 s each on 4 vCPUs (AMD EPYC), summing to 23 s.", "Its runs, timed or not, include those on the perfect crystal, and the semilocal search for the defect's structures."]}}